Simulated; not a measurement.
{"formula": "KNaSmTaO5", "space_group": "P4/nmm", "property": "lattice thermal conductivity", "of": {"temperature_K": 300}, "method": {"name": "the phonons' Boltzmann equation with three-phonon, four-phonon and isotope scattering, and wave-like tunnelling between branches, on forces from r²SCAN", "program": "Our DFT code, phono3py 4.13 and FourPhonon 1.3, with our own scripts for the force constants", "known_error": "In our test of r²SCAN near 300 K on 7 crystals with such strongly damped phonons, it was typically a factor of 1.4 from the measured value, and mostly too low."}, "notes": ["The crystal is taken as perfectly ordered, and any mixing of its elements on one kind of site, as in a solid solution, would usually lower the conductivity, and greatly if their masses differ widely.", "The conductivity is a mean over directions, for the perfect lattice as it is at 0 K, whether or not that survives to this temperature.", "The force constants were fitted to the forces in 66 randomly displaced supercells, with Born charges found by perturbation theory in our DFT code with r²SCAN.", "The strongest bonds set the cubic forces' share, which says little of a loosely held atom.", "The carriers' medians are weighted by the heat that each mode carries, and that of the free path needn't be the product of the other two. These medians follow whichever modes still carry the heat, so more scattering can raise them.", "Branches are counted from the lowest at each wavevector.", "The phonons' mesh has 405 wavevectors, and a listed mode's share of the heat is that of all its equivalent wavevectors together. The modes nearest Γ also stand for the longer waves that the mesh misses, so their shares, and those of the lowest frequencies, depend on the mesh.", "Tunnelling between branches is in the conductivity, and is left out of the shares of the heat and of the medians.", "The 4f levels of Sm, which scatter phonons and hold heat in a real crystal, are left out.", "An element's sites are numbered in the order in which the structure lists them.", "Wavevectors q are in the reciprocal axes of the conventional cell.", "Our tests of these vibrations against measurement had no crystal with a partly filled 4f shell in the core.", "The values leave out spin–orbit coupling.", "The remaining notes are on the crystal's structure and ground state.", "Sm is calculated as trivalent, with its 4f electrons held in the core, so their moment and levels are left out. Its PAW file is pslibrary's, regenerated with an added f projector that was set by agreement with VASP.", "Sm's empty 4f level may really lie below the conduction band, and narrow the gap.", "The gap in r²SCAN is usually too narrow, unless a real 4f level lies inside it.", "The ground state's values with spin–orbit coupling are our DFT code's without it, plus the changes that VASP finds in r²SCAN, since our DFT code can't add it with our PAW files that hold 4f electrons in the core."], "caution": "Some of these results are doubtful; see the notes after them.", "structure": {"origin_choice": 2, "cell": {"a": 5.691, "c": 8.226}, "sites": [["K", "2a", 0.75, 0.25, 0], ["Na", "2c", 0.25, 0.25, 0.2411], ["Sm", "2b", 0.75, 0.25, 0.5], ["Ta", "2c", 0.25, 0.25, 0.7407], ["O", "2c", 0.25, 0.25, 0.9649], ["O", "8j", 0.0187, 0.0187, 0.6693]], "relaxed_in": "r²SCAN", "starting_structure": "a calculated one from the Materials Project"}, "values": {"conductivity_W_per_m_K": 2.8, "conductivity_by_axis_W_per_m_K": {"a": 3.2, "b": 3.2, "c": 1.9}, "isotopically_pure_conductivity_W_per_m_K": 2.8, "conductivity_in_100_nm_grains_W_per_m_K": 2.1, "conductivity_by_axis_within_one_100_nm_grain_W_per_m_K": {"a": 2.4, "b": 2.4, "c": 1.4}, "frequency_below_which_heat_is_carried_in_100_nm_grains_cm-1": {"50%": 55, "90%": 349}, "percent_of_heat_by_the_lowest_three_branches_in_100_nm_grains": 57, "lattice_thermal_diffusivity_mm2_per_s": 1.2, "isochoric_heat_capacity_MJ_per_m3_K": 2.26, "heat_carriers": {"median_free_path_nm": 28, "median_speed_km_per_s": 2.3, "median_lifetime_ps": 11, "percent_of_heat_capacity_that_carries_half_the_heat": 0.54}, "frequency_below_which_heat_is_carried_cm-1": {"50%": 46, "90%": 256}, "percent_of_heat_by_frequency_cm-1": {"0 to 50": 60, "50 to 100": 19, "100 to 150": 5, "150 to 200": 4, "200 to 250": 3, "250 to 300": 1, "300 to 350": 2, "350 to 400": 2, "over 400": 5}, "percent_of_heat_by_branch": {"1": 20, "2": 23, "3": 25, "4": 2, "5": 5, "6": 3, "7 to 54": 22}, "modes_that_carry_the_most_heat": [{"branch": 3, "at": "q = (1/9, 0, 0)", "equivalent_wavevectors": 4, "frequency_cm-1": 37, "speed_km_per_s": 5.5, "lifetime_ps": 26, "percent_of_heat": 8.0}, {"branch": 3, "at": "q = (1/9, 0, 1/5)", "equivalent_wavevectors": 8, "frequency_cm-1": 48, "speed_km_per_s": 4.3, "lifetime_ps": 13, "percent_of_heat": 5.0}, {"branch": 2, "at": "q = (1/9, 0, 0)", "equivalent_wavevectors": 4, "frequency_cm-1": 16, "speed_km_per_s": 2.4, "lifetime_ps": 71, "percent_of_heat": 4.3}, {"branch": 3, "at": "q = (1/9, 1/9, 0)", "equivalent_wavevectors": 4, "frequency_cm-1": 46, "speed_km_per_s": 4.7, "lifetime_ps": 18, "percent_of_heat": 3.8}, {"branch": 1, "at": "q = (1/9, 0, 0)", "equivalent_wavevectors": 4, "frequency_cm-1": 15, "speed_km_per_s": 2.3, "lifetime_ps": 67, "percent_of_heat": 3.8}, {"branch": 1, "at": "q = (1/9, 0, 1/5)", "equivalent_wavevectors": 8, "frequency_cm-1": 24, "speed_km_per_s": 2.2, "lifetime_ps": 28, "percent_of_heat": 3.0}, {"branch": 2, "at": "q = (1/9, 1/9, 1/5)", "equivalent_wavevectors": 8, "frequency_cm-1": 38, "speed_km_per_s": 3.0, "lifetime_ps": 17, "percent_of_heat": 3.0}, {"branch": 3, "at": "q = (1/9, 1/9, 1/5)", "equivalent_wavevectors": 8, "frequency_cm-1": 54, "speed_km_per_s": 3.7, "lifetime_ps": 9.4, "percent_of_heat": 2.4}], "heat_capacity_weighted_anharmonic_linewidth_percent_of_frequency": 4.4, "cubic_forces_at_classical_thermal_displacements_percent_of_harmonic": 16, "four_phonon_percent_of_heat_carrying_phonons_scattering": 12, "tunnelling_percent_of_conductivity": 13}, "ground_state": {"method": "r²SCAN", "program": "our DFT code", "energy_above_hull_meV_per_atom": 0, "magnetic_order_without_4f_moments": "none"}, "notes_on_the_results": {"notes": ["The conductivity would be 16% higher without four-phonon scattering, and unchanged in the relaxation-time approximation.", "Our own correction for the longest sound waves, which phono3py's mesh samples poorly, gives 15% of the conductivity.", "The grains' walls are taken to scatter every phonon. The conductivity in grains includes 0.36 W/(m K) of tunnelling, which was calculated again with the walls' scattering added to the modes' widths. The values by axis within one grain include tunnelling.", "Tunnelling isn't calculated again for the mean values without four-phonon scattering and with one isotope of each element, but is held at 0.36 W/(m K).", "By the fitted force constants, the lowest optical mode at Γ is 68 cm⁻¹, moving the atoms mostly along c, with 89% of its kinetic energy on K and 11% on Sm; and the lowest mode of the waves that double the cell, at M, is 28 cm⁻¹, moving the atoms mostly along c, with 60% of its kinetic energy on K, 19% on O (13% on O2) and 11% on Ta. Under 40 cm⁻¹ the fit can be off by tens of cm⁻¹, and can hide a weak instability. A mode can be low because its atoms are heavy, so these shares needn't show which atom is held most loosely.", "At 300 K its phonons are strongly damped. Heat then also shifts their frequencies, which is left out, and can change the value by a third or more.", "A separate calculation of its harmonic spectrum, by frozen waves, found no imaginary mode at its own wavevectors."]}, "run_times": {"this_property": ["Drawing of randomly displaced supercells: 2 s on 4 vCPUs (AMD EPYC).", "Our DFT code, r²SCAN single point, 62 runs: from 9 s (54 atoms, 2×2×2 k-mesh) to 33 s (90 atoms, 9 k-points) on 16 vCPUs (AMD EPYC), summing to 16 min.", "Our DFT code, r²SCAN single point, 8 runs (54 atoms, 6 k-points): 19 to 33 s each on 4 vCPUs (AMD EPYC), summing to 3.4 min.", "Our DFT code, r²SCAN DFPT permittivity and Born charges with their ground state (18 atoms, 36 k-points): 72 s on 16 vCPUs (AMD EPYC).", "phono3py and FourPhonon, phonon Boltzmann transport with three-phonon scattering and randomly sampled four-phonon processes, after a fit of force constants to given forces (18 atoms, 405 three-phonon q-points): 2.3 min on 16 vCPUs (AMD EPYC).", "Together these used 5.5 vCPU-hours."]}}